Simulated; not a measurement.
{"formula": "RbTl2TiI6", "space_group": "P1", "property": "a calculation that gave no result", "of": {"calculation": "magnetocrystalline anisotropy", "settings": {"functional": "r2SCAN", "self-consistent": false}}, "method": {"name": "magnetocrystalline anisotropy, for the crystal as relaxed in r²SCAN+U+rVV10 (U = 1.4 eV on Ti)", "program": "dft"}, "notes": ["The remaining notes are on the crystal's structure and ground state.", "In our tests on five chlorides and bromides, the gap in r²SCAN with a U was up to 1.5 eV too narrow.", "r²SCAN+U+rVV10 can choose the wrong magnetic order, or give one to a crystal that really has none.", "A U can give moments to a compound with one d electron that really has none, as it does the metal SrVO₃, and VO₂, whose ions really pair.", "With a U, an order of the d orbitals can distort a crystal far more than it really does."], "caution": "The crystal's structure or ground state is in some doubt; see the notes after the results.", "structure": {"cell": {"a": 8.455, "b": 8.48, "c": 8.514, "alpha": 60.34, "beta": 60.54, "gamma": 60.29}, "sites": [["Rb", "1a", 0, 0, 0], ["Tl", "1a", 0.28, 0.2807, 0.2781], ["Tl", "1a", 0.8006, 0.7991, 0.8039], ["Ti", "1a", 0.4878, 0.4903, 0.4901], ["I", "1a", 0.14, 0.6777, 0.4041], ["I", "1a", 0.2752, 0.6009, 0.8239], ["I", "1a", 0.4004, 0.1438, 0.6775], ["I", "1a", 0.6018, 0.8198, 0.2806], ["I", "1a", 0.6775, 0.4008, 0.1439], ["I", "1a", 0.8218, 0.277, 0.6014]], "relaxed_in": "r²SCAN+U+rVV10 (U = 1.4 eV on Ti)", "starting_structure": "a calculated one from the Alexandria database"}, "ground_state": {"method": "r²SCAN+U+rVV10", "program": "dft", "energy_above_hull_meV_per_atom": 59, "magnetic_order": "ferromagnetic", "kind_of_order_is_decided_in_this_method": false}, "notes_on_the_results": {"notes": ["The anisotropy is not settled, since second variation couldn't be solved, and self-consistent runs alone aren't made for an order of so low a symmetry. The finest k-mesh has 60 points, with a smearing of 0.05 eV.", "The remaining notes are on the crystal's structure and ground state.", "The crystal's structure is within 0.1 Å of space group R3.", "The crystal's relaxation began in space group R3 with 10 atoms in the primitive cell, and didn't keep that symmetry.", "The magnetic order is undecided, since the lowest states are too close to rank with confidence. The spins lie 8.5 Å or more apart and hardly couple, so they would be paramagnetic at all but the lowest temperatures.", "The gap depends on the order: in r²SCAN+U+rVV10 and on the same k-points, another state, with opposed spins and no net moment, has a gap that is 0.13 eV wider."]}, "run_times": {"this_calculation": ["r²SCAN single point with force-theorem magnetic anisotropy, stopped by an error (10 atoms, 3×3×3 k-mesh, spin-polarised): 1.9 min on 16 vCPUs (Intel Xeon).", "r²SCAN single point (10 atoms, 3×3×3 k-mesh, spin-polarised): 2.8 min on 4 vCPUs (Intel Xeon).", "r²SCAN single point (10 atoms, 60 k-points, spin-polarised): 70 s on 16 vCPUs (Intel Xeon).", "pymatgen, Ewald sums of magnetic dipoles: 1 s on 4 vCPUs (Intel Xeon).", "Together these used 61 vCPU-minutes."]}}